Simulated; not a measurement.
{"what": "The passage of one O atom through graphene with a divacancy.", "series": ["Non-metal atoms through graphene with a divacancy (the atom changes)", "O atoms through openings in graphene (the opening changes)", "O atoms through sheets with a divacancy (the sheet changes)"], "method": "Plane-wave PAW DFT in VASP 6.6.1, with Gaussian smearing of 0.05 eV, and a correction of the energy for the cell's dipole. Structures, and every value that names no other method, are from r²SCAN+rVV10 on a shifted 2×2 k-mesh, at its own lattice constant. Structures, paths and vibrations are on quicker settings (450 eV, coarser grids and softer datasets), and the values under energies are single points at 500 eV. At each minimum and top the next lower total moment was tried too. So was the next higher, if the free guest and the empty sheet have that much, if moments were opposed, or if the gap for turning a spin was under 1.2 eV. Where a low-lying state had two or more unpaired electrons on separate atoms, one start with those opposed was tried as well. The values of HSE06+D3(BJ), rev-vdW-DF2, RPBE+D3(0) are single points at those structures, from r²SCAN+rVV10's lowest spin state and any of another total within 0.4 eV, and not their own minima or saddles. D3 is added by the library dftd3, with no three-body term. Each value under energies includes the change that r²SCAN+rVV10 gave on a shifted 4×4 k-mesh. The periodic cell is neutral, with one guest, and the sheet free-standing, with no substrate or field. Spin is collinear, with no spin–orbit coupling. Energies are static, with no zero-point or thermal terms, except where they say so.", "search": "The learned potential PET-MAD-S 1.6 proposed the structures: it dropped the atom on up to ten spots of each face (or of one, where they're alike) and put it at 16 random places in the sheet, all within 2.5 Å of the defect's middle. The minima and tops given here were then relaxed in r²SCAN+rVV10, with every atom free and the cell fixed, by our own optimiser. A hop's images were roughly relaxed across it, each with a spring to its proposed place, and its saddle was then converged with no spring. A saddle's order was tested only in the guest's own vibrations. The atom was also dropped into the widest channel in r²SCAN+rVV10 itself, and straight over the potential's best landing if that lay within the sheet and no other drop had reached it. The path is the lowest over all those hops, which may be joined through copies by symmetry. Hops that looked far lower than the highest weren't climbed. No path was tried on which the atom stays behind in place of one of the sheet's, or carries one away, so a lower route may exist.", "lab_check": "This kind missed its only measured barrier: r²SCAN+rVV10 gives 4.2 eV for H through flat graphene, four times the 1.0 eV that one lab infers for it (Sun et al., arXiv:1912.09220), perhaps of another process. H's binding to graphene is within 3% of a value inferred from its lifetime on graphite, and Si's bond in graphene's vacancy within 4% of its imaged length. Six of seven observed sites or moments are right. The exception is H on h-BN, which is seen on B in a thin film, and here rests unbonded. Nothing is checked for the chalcogenides, or for a barrier at a defect.", "known_errors": "The search can miss a lower path or minimum. Two random cases that were searched again, harder and from another seed, gave the same within 1 meV, which is too few to say how often. The cell's size is still untested for atoms. The other functionals are at the main one's lattice constant, so part of their spread is strain. In graphene and h-BN, RPBE gains about 0.8 eV for each Å by which the sheet's bonds lengthen in all, which can be most of a low barrier, and rev-vdW-DF2 a third of that. ", "definitions": "A minimum counts if the guest has pulled none of the sheet's atoms from its place and lies within 3.3 Å of the defect's axis, or else only where no other was found. A landing is the lowest such one that an atom dropped from that side relaxed into, which can lie within the sheet, or any lower one on the paths at over 0.5 Å from the middle on that side, if the way from there has the same top. A barrier is the path's top over that landing, so it leaves out the energy to get away again afterwards. The binding energy is the free atom's and the empty sheet's, less that of the deepest minimum that counts, which needn't lie on the path. A height is over the sheet's middle plane, as that lies about the atom. ", "empty_sheet": {"cell": "C70", "lattice_constant_A": 2.456, "faces_are_alike": true, "widest_straight_channel_radius_to_the_nuclei_A": 1.77, "buckling_A": 0.0, "cell_moment_muB": 0, "about": "It was relaxed from the lowest form that an earlier search, in our DFT code, had found from starts near the plain cut. One whose atoms have hopped to other sites could be lower.", "largest_move_as_the_opening_relaxed_A": 0.34}, "free_atom_moment_muB": {"r²SCAN+rVV10": 2.0, "HSE06+D3(BJ)": 2.0, "rev-vdW-DF2": 2.0, "RPBE+D3(0)": 2.0}, "outcome": "From above the atom relaxes as far as it does from below, so no barrier was found on the way in. What holds it back is the depth of its minimum. In r²SCAN+rVV10 the opening holds the atom 5.4 eV more tightly than the perfect sheet's face does, so getting away costs more than passing.", "energies": {"barrier_from_above_eV": {"r²SCAN+rVV10": 0.0}, "binding_energy_eV": {"r²SCAN+rVV10": 7.22, "HSE06+D3(BJ)": 7.22, "rev-vdW-DF2": 7.18, "RPBE+D3(0)": 6.53}, "deepest_minimum_over_half_a_molecule_of_O₂_eV": {"r²SCAN+rVV10": -4.41, "HSE06+D3(BJ)": -4.54, "rev-vdW-DF2": -4.12, "RPBE+D3(0)": -3.64}, "deepest_minimum_over_an_adatom_on_the_perfect_sheet_eV": {"r²SCAN+rVV10": -5.42, "HSE06+D3(BJ)": -5.62, "rev-vdW-DF2": -5.0, "RPBE+D3(0)": -4.71}}, "agreement": {"binding_energy": "The 4 functionals span 0.69 eV (10% of r²SCAN+rVV10's value), and agree on the sign."}, "landing_from_above": {"height_A": 0.0, "nearest_neighbours_A": {"C": [1.35, 1.35]}, "moment_in_the_guest's_paw_sphere_muB": 0.0, "guest_bader_charge_e": -1.18, "largest_move_of_a_sheet_atom_A": 0.29, "sheet_bonds_opened": ["C–C from 1.80 to 2.38 Å"], "cell_moment_muB": 0}, "held_in_the_widest_channel": {"about": "In r²SCAN+rVV10 on the quicker settings, with the atom held at the height at which that is narrowest, and all else roughly relaxed on a spring. It needn't be a minimum or a saddle.", "over_the_free_atom_eV": -5.41}, "structures": {"about": "Cartesian positions in Å, from r²SCAN+rVV10, of the guest and then of 24 of the sheet's atoms about its way.", "cell": [[14.737, 0.0, 0.0], [-7.368, 12.762, 0.0], [0.0, 0.0, 14.0]], "empty": ["C -1.94 2.46 0.00", "C -0.87 1.54 0.00", "C -1.89 3.87 0.00", "C 0.87 -1.54 0.00", "C 1.94 -2.46 0.00", "C 1.77 0.02 0.00", "C 3.10 -0.45 0.00", "C 0.43 2.20 0.00", "C 1.69 1.47 0.00", "C -0.64 4.52 0.00", "C 0.53 3.72 0.00", "C 3.20 -1.85 0.00", "C 4.29 0.30 0.00", "C 2.95 2.32 0.00", "C -4.29 -0.30 0.00", "C -4.24 -1.71 0.00", "C -2.95 -2.32 0.00", "C -3.10 0.45 0.00", "C -1.77 -0.02 0.00", "C -4.39 2.53 0.00", "C -3.20 1.85 0.00", "C -0.53 -3.72 0.00", "C -1.69 -1.47 0.00", "C -0.43 -2.20 0.00"], "landing_from_above": ["O -0.76 0.44 0.00", "C -1.91 2.51 0.00", "C -0.72 1.79 0.00", "C -1.87 3.92 0.00", "C 0.83 -1.55 0.00", "C 1.92 -2.45 0.00", "C 1.76 0.05 0.00", "C 3.08 -0.43 0.00", "C 0.55 2.38 0.00", "C 1.73 1.54 0.00", "C -0.62 4.58 0.00", "C 0.59 3.83 0.00", "C 3.17 -1.83 0.00", "C 4.29 0.31 0.00", "C 2.99 2.35 0.00", "C -4.33 -0.34 0.00", "C -4.27 -1.75 0.00", "C -3.02 -2.42 0.00", "C -3.13 0.40 0.00", "C -1.91 -0.27 0.00", "C -4.35 2.51 0.00", "C -3.14 1.81 0.00", "C -0.54 -3.76 0.00", "C -1.79 -1.66 0.00", "C -0.47 -2.26 0.00"]}, "run_times": ["r²SCAN+rVV10 relaxations of the perfect sheet's unit in VASP, at eight lattice constants (2 atoms): 292 s on 8 vCPUs (AMD EPYC).", "r²SCAN+rVV10 relaxation in VASP, with any trials of other spin states, 5 runs (70 to 71 atoms): 962 to 12,025 s each on 16 vCPUs (AMD EPYC, Intel Xeon).", "a search for resting places and paths, by the learned potential PET-MAD-S 1.6 (71 atoms): 95 s on 8 vCPUs (Intel Xeon).", "r²SCAN+rVV10 relaxation of one image across its path, in VASP (71 atoms): 4,811 s on 16 vCPUs (Intel Xeon).", "single points in VASP, with any trials of other spin states, by r²SCAN+rVV10, rev-vdW-DF2, RPBE+D3(0), 2 runs (70 to 71 atoms): 2,053 to 4,544 s each on 16 vCPUs (AMD EPYC).", "single points in VASP, with any trials of other spin states, by r²SCAN+rVV10, HSE06+D3(BJ), 2 runs (70 to 71 atoms): 1,492 to 1,726 s each on 32 vCPUs (AMD EPYC).", "single points in VASP, with any trials of other spin states, by r²SCAN+rVV10, rev-vdW-DF2, RPBE+D3(0), 2 runs (1 to 2 atoms): 398 to 596 s each on 8 vCPUs (AMD EPYC).", "single points in VASP, with any trials of other spin states, by r²SCAN+rVV10, HSE06+D3(BJ), 2 runs (1 to 2 atoms): 380 to 462 s each on 8 vCPUs (AMD EPYC).", "single points in VASP, with any trials of other spin states, by r²SCAN+rVV10 (1 atoms): 135 s on 8 vCPUs (AMD EPYC).", "r²SCAN+rVV10 relaxation in VASP, with any trials of other spin states (2 atoms): 500 s on 8 vCPUs (AMD EPYC)."]}